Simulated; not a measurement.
{"formula": "Cs4AtCl3", "space_group": "Cmmm", "property": "refractive index and optical absorption", "method": {"name": "r²SCAN+rVV10 by independent particles, moved to HSE06's gap, without excitons, local fields, phonons or spin–orbit coupling", "program": "dft", "known_error": "In our tests on 54 crystals with direct gaps over 1.2 eV, it missed the refractive index measured below the gap by 3% on average, while Abbe numbers were about a quarter too high, and absorption near the edge was often only half the measured."}, "notes": ["If p, d or f levels of At form a band edge, spin–orbit coupling mixes them, which can brighten a weak or forbidden transition, though not one that parity forbids, and can shrink the spread between polarisations.", "The onsets rest on HSE06's gap, which is too narrow in such halides, and leave out excitons, which lower a real edge and so take back part of that error. In our tests on five, that gap lay from 1.5 eV under the measured edge of absorption to 0.3 above it.", "The remaining notes are on the crystal's structure and ground state.", "Nearly all the compounds of At from which the hull is built are copies of like elements' compounds, so a missing competing phase is likelier than usual.", "Spin–orbit coupling, left out unless a result names it, is strong in At. In our r²SCAN tests it raised four astatides' formation energies by 0.2 eV per At atom, lowered KAtF₄'s by as much, and narrowed the astatides' gaps by up to 0.9 eV.", "The gap in r²SCAN+rVV10 is typically 20 to 30% too narrow, by our tests.", "With spin–orbit coupling a gap in r²SCAN+rVV10 is usually too narrow, so it needn't be nearer the real one than the gap without."], "caution": "Some of these results are doubtful; see the notes after them.", "values": {"refractive_index_at_long_wavelengths": 1.65, "electronic_permittivity": 2.71, "refractive_index_at_589_nm": 1.67, "refractive_index_at_589_nm_by_polarisation": {"along a": 1.68, "along b": 1.67, "along c": 1.67}, "birefringence_at_long_wavelengths": 0.004, "birefringence_at_589_nm": 0.005, "abbe_number": 33, "onset_of_direct_absorption_at_1_per_μm_eV": 4.95, "onset_above_band_gap_eV": 0.26, "onset_of_direct_absorption_at_10_per_μm_eV": 5.58, "direct_absorption_at_589_nm_per_μm": 0, "efficiency_of_an_ideal_solar_cell_0.5_μm_thick_by_direct_absorption_percent": 0.0}, "structure": {"cell": {"a": 10.121, "b": 14.341, "c": 5.07}, "sites": [["Cs", "4g", 0.2251, 0, 0], ["Cs", "4j", 0, 0.2383, 0.5], ["At", "2c", 0.5, 0, 0.5], ["Cl", "2d", 0, 0, 0.5], ["Cl", "4e", 0.25, 0.25, 0]], "relaxed_in": "r²SCAN+rVV10", "starting_structure": "a guess, made by putting other elements into another crystal's structure, with its cell estimated from like compounds, by learned potentials and a fit to DFT's volumes"}, "ground_state": {"method": "r²SCAN+rVV10", "program": "dft", "energy_above_hull_meV_per_atom": 67, "magnetic_order": "none"}, "notes_on_the_results": {"notes": ["Every transition is moved up by 0.55 eV, which makes the least direct gap 4.70 eV, as in HSE06. That is also its band gap.", "The transition across r²SCAN+rVV10's least direct gap, at Γ, is weak: its Kane energy 2|p|²/m is 0.97 eV, as a mean over polarisations (0.00 along a, 0.00 along b and 2.9 along c). The first transition at that point whose mean Kane energy is 1 eV or more lies 0.28 eV higher.", "Some polarisation reaches 1 per μm at 4.73 eV, and at 5.01 eV all of them do, a spread of 0.28 eV. By axis, it is first reached at 5.01 eV along a, 4.99 eV along b and 4.73 eV along c.", "Up to 12 eV, the mean ε₂, smoothed by 0.1 eV, has peaks of 2.6 at 6.9 eV and 3.4 at 8.5 eV.", "Spin–orbit coupling, which is left out, narrows the least direct gap by 0.71 eV, and may move the onsets by as much."]}, "run_times": {"this_property": ["HSE06 single point with band energies (8 atoms, 16 k-points, bands at 1 k-point): 13 s on 16 vCPUs (Intel Xeon).", "r²SCAN+rVV10 single point with independent-particle optics, 2 runs (8 atoms, 54 k-points): 37 s (1 k-point for the optics, 28 empty bands) and 4.9 min (61 empty bands, k·p interpolation between the k-points) on 4 vCPUs (Intel Xeon).", "Together these used 26 vCPU-minutes."]}}